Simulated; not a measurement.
{"formula": "TlGaZrCl6", "space_group": "P-31c", "property": "orbital make-up of the electronic states", "method": {"name": "r²SCAN+rVV10, with Löwdin's projections of the states", "program": "our DFT code", "known_error": "In our tests on 61 crystals, our DFT code and VASP agreed within 0.05 eV on a centre and 1 point on a share nine times in ten, but another choice of orbitals often changes a share by 10 to 60% of itself, and typically moves a centre by 0.1 eV, or by 0.3 for an early metal's d and 0.7 for a metal's p."}, "notes": ["Our DFT code projects the states on free atoms' orbitals, made orthogonal by Löwdin's method, and our own script averages over energy, so counts and shares are approximate.", "A shell's centre is the mean energy of the middle 80% of its filled states, over all its element's atoms, and its marks are the means around their 10% and 90% points. Its count includes its share of the bonds, so a formally empty shell has one too.", "Energies are from the valence-band top, and states are counted down to −17 eV. A shell may have gaps between its marks, so its centre is a mean and needn't be a level. Weight in a distant band can pull a mark far out, and the centre too.", "The shares of the highest filled and the lowest empty state are means over any states that are degenerate with them. Those within 0.3 eV can differ, since a flatter band nearby can outweigh that state.", "The rest of the states lies in shells that aren't named, such as most elements' outer s, or in no orbital, as between the atoms. Most metals' empty p shells aren't projected on, so their neighbours' counts and shares take in part of that weight.", "These states are calculated without spin–orbit coupling, which would split Tl 6p.", "The remaining notes are on the crystal's structure and ground state.", "The gap of a halide in r²SCAN+rVV10 is typically 25 to 35% too narrow, by our tests."], "structure": {"cell": {"a": 7.255, "c": 12.076}, "sites": [["Tl", "2b", 0, 0, 0], ["Ga", "2c", "1/3", "2/3", 0.25], ["Zr", "2d", "2/3", "1/3", 0.25], ["Cl", "12i", 0.0469, 0.3944, 0.6322]], "relaxed_in": "r²SCAN+rVV10", "starting_structure": "a calculated one from the Alexandria database"}, "values": {"filled_shells": {"Tl 6s": {"electrons_per_atom": 2.0, "centre_eV": -3.36, "lower_mark_eV": -5.0, "upper_mark_eV": -0.9}, "Tl 6p": {"electrons_per_atom": 0.7, "centre_eV": null, "lower_mark_eV": null, "upper_mark_eV": -2.0}, "Ga 4s": {"electrons_per_atom": 1.9, "centre_eV": -2.31, "lower_mark_eV": -4.8, "upper_mark_eV": -0.1}, "Ga 4p": {"electrons_per_atom": 0.8, "centre_eV": null, "lower_mark_eV": null, "upper_mark_eV": -1.9}, "Zr 4d": {"electrons_per_atom": 2.4, "centre_eV": null, "lower_mark_eV": null, "upper_mark_eV": -1.8}, "Cl 3p": {"electrons_per_atom": 5.4, "centre_eV": -2.6, "lower_mark_eV": -4.1, "upper_mark_eV": -1.4}}, "shares_within_0.3_eV_of_the_valence_band_top_percent": {"Cl 3p": 45, "Ga 4s": 45, "Zr 4d": 6, "Tl 6s": 1, "Tl 6p": 1, "the rest": 2}, "shares_within_0.3_eV_of_the_conduction_band_bottom_percent": {"Zr 4d": 77, "Cl 3p": 13, "Tl 6p": 4, "Ga 4p": 3, "the rest": 3}, "shares_of_the_highest_filled_state_percent": {"Cl 3p": 47, "Ga 4s": 37, "Tl 6s": 8, "Zr 4d": 7, "the rest": 2}, "shares_of_the_lowest_empty_state_percent": {"Zr 4d": 75, "Tl 6p": 11, "Cl 3p": 10, "Ga 4p": 1, "the rest": 3}}, "ground_state": {"method": "r²SCAN+rVV10", "program": "our DFT code", "energy_above_hull_meV_per_atom": 69, "magnetic_order": "none"}, "notes_on_the_results": {"notes": ["Part of Tl 6p lies far down, among the s bands, which pull its lower mark down to −14.8 eV, and can pull its centre too, which comes out at −5.61 eV, so neither is given as a value.", "Part of Ga 4p lies far down, among the s bands, which pull its lower mark down to −14.8 eV, and can pull its centre too, which comes out at −5.26 eV, so neither is given as a value.", "Part of Zr 4d lies far down, among the s bands, which pull its lower mark down to −12.6 eV, and can pull its centre too, which comes out at −4.14 eV, so neither is given as a value."]}, "run_times": {"this_property": ["Our DFT code, r²SCAN+rVV10 single point with density of states (18 atoms, 48 k-points, 405-point k-mesh for the density of states): 14 s on 16 vCPUs (AMD EPYC)."]}}